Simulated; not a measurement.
{"material": "amorphous Ge₄₀Ga₁₁Se₄₉", "nominal_atomic_percent": {"Ga": 11.0, "Ge": 40.0, "Se": 49.0}, "how_its_cells_were_made": "A learned potential (a NEP) cooled 6 melts of about 100 atoms (starting temperature 1200 K) at 0.7 K/ps, under 0.3 GPa, and another, PET-MAD, annealed them. VASP, in r²SCAN+rVV10 without spin, then relaxed each glass's atoms and volume at 0 K. The melts were cooled under a load, which was chosen to bring six trial glasses near their measured densities. So fast a quench leaves more disorder than a real glass has, and the composition may really crystallise or unmix.", "cell": "Number 4 of 6. One cell's values scatter about the glass's.", "atoms_in_the_cell": {"Ga": 12, "Ge": 41, "Se": 50}, "structure": {"method": "A learned potential's quench, last relaxed in r²SCAN+rVV10 by our DFT code.", "cubic_cell_side_angstrom": 13.874, "positions_angstrom": {"Ga": [[9.96, 10.51, 7.2], [0.23, 12.0, 13.47], [1.22, 10.65, 2.8], [1.21, 1.92, 13.62], [5.59, 13.35, 4.48], [6.15, 12.06, 12.15], [5.13, 3.5, 9.7], [11.05, 4.0, 7.44], [3.54, 13.08, 1.18], [2.29, 13.59, 4.96], [4.24, 2.07, 6.93], [7.22, 10.43, 5.91]], "Ge": [[3.43, 10.99, 9.02], [5.53, 5.46, 2.38], [3.44, 4.71, 12.59], [0.28, 7.38, 5.86], [6.57, 6.2, 7.16], [9.88, 7.94, 0.04], [9.54, 4.38, 3.9], [12.19, 1.26, 4.09], [12.93, 0.41, 10.37], [7.66, 0.79, 4.0], [3.26, 7.74, 0.34], [1.77, 7.16, 9.74], [6.71, 12.57, 9.06], [7.54, 3.85, 7.17], [3.43, 9.99, 12.94], [2.42, 5.25, 7.93], [6.95, 10.06, 9.54], [9.3, 7.3, 7.53], [9.9, 0.11, 3.1], [1.27, 5.1, 1.46], [8.85, 4.75, 13.51], [8.4, 11.35, 1.51], [8.15, 5.48, 2.02], [7.77, 2.74, 12.18], [4.23, 5.74, 6.27], [2.38, 7.15, 2.62], [11.64, 10.16, 2.19], [8.94, 1.8, 10.03], [12.87, 3.88, 1.21], [3.75, 7.6, 4.67], [6.08, 8.32, 11.23], [13.2, 10.14, 10.68], [1.71, 3.47, 4.37], [10.9, 11.32, 10.94], [3.6, 9.84, 6.11], [8.7, 2.56, 5.38], [12.34, 3.88, 11.23], [13.33, 12.36, 7.55], [11.37, 4.86, 13.34], [7.54, 1.2, 0.29], [12.18, 7.8, 7.56]], "Se": [[5.9, 13.26, 0.41], [0.53, 9.76, 12.77], [8.64, 6.8, 12.22], [13.24, 1.55, 1.17], [12.25, 13.02, 12.42], [10.3, 10.32, 13.8], [5.85, 5.75, 9.49], [0.73, 3.06, 11.57], [4.21, 13.54, 6.54], [0.35, 8.45, 2.53], [3.67, 8.97, 10.47], [1.44, 6.38, 13.21], [12.91, 4.35, 8.92], [4.26, 3.58, 5.01], [11.91, 3.76, 3.44], [9.32, 9.45, 9.29], [3.38, 10.8, 1.78], [10.54, 5.7, 5.72], [11.03, 1.88, 11.43], [3.7, 0.57, 3.14], [10.81, 1.78, 6.32], [0.88, 11.63, 9.49], [13.05, 7.82, 9.92], [13.33, 12.1, 1.91], [11.28, 12.92, 8.98], [8.96, 7.77, 2.19], [1.84, 8.39, 7.53], [1.38, 11.38, 5.08], [2.91, 2.89, 8.77], [9.18, 4.2, 8.97], [10.01, 11.57, 3.56], [0.64, 4.82, 6.25], [8.13, 12.99, 11.15], [5.82, 11.01, 4.07], [4.42, 12.71, 10.61], [6.19, 9.92, 13.21], [7.06, 2.4, 2.26], [6.38, 1.96, 8.2], [12.28, 10.21, 6.69], [8.46, 12.33, 6.8], [2.9, 3.33, 0.86], [9.49, 13.68, 0.69], [5.36, 2.67, 11.95], [5.76, 7.69, 3.34], [5.16, 6.21, 13.78], [12.08, 7.08, 13.81], [2.14, 13.58, 13.14], [9.09, 8.87, 5.54], [5.89, 9.15, 7.49], [0.94, 1.53, 5.73]]}}, "density": {"method": "The volume that VASP's r²SCAN+rVV10 gave after the learned potential's quench.", "known_error": "It was about 4% under the measured density in 32 chalcogenide glasses and films.", "g_per_cm3": 4.83}, "thermal_conductivity": {"method": "Calculated by the harmonic theory of Allen and Feldman, in r²SCAN+rVV10 without spin, by our plane-wave PAW DFT code. That relaxed the cell's atoms again at its volume, to 0.003 eV/Å, and found its force constants by perturbation theory, at 420 eV and Γ. They were interpolated to 4×4×4 wavevectors. The long-ranged forces of the Born charges are left out in this cell, where the filled and empty levels at that k-point, which may be a defect's, lie within 0.5 eV, and the levels there are smeared by 0.05 eV. A mode's diffusivity sums its couplings to the others by the heat flux, and we gave that sum's delta function a Gaussian's standard deviation of 0.44 meV, which is four spacings of the lower half of the modes. The modes have Bose–Einstein statistics, and the structure is frozen at every temperature. Anharmonicity, the long free paths of sound waves, any electrons' heat and a film's interfaces are left out.", "known_error": "It usually reads low, and it failed its check on changes. For about 35 chalcogenide glasses and films at room temperature, it gave a median of about 0.75 of the measured value, and 0.6 to 1.15 for eight in ten. Most bulk selenides read about 0.7, as did Ge₂Sb₂Te₅, the best-measured film, while one laboratory's films and two Te-rich glasses mostly read high. It followed the changes among bulk Ge–Ga–Se glasses, but among like tellurides it did worse than assuming none. Other temperatures are unchecked, and many such glasses soften or crystallise below 600 K.", "at_300_k_w_per_m_k": 0.219, "along_x_y_and_z_at_300_k_w_per_m_k": [0.216, 0.225, 0.217], "by_temperature_w_per_m_k": {"100 K": 0.192, "150 K": 0.208, "200 K": 0.214, "250 K": 0.218, "300 K": 0.219, "400 K": 0.221, "500 K": 0.222, "600 K": 0.223}}, "run_times": ["r²SCAN+rVV10 relaxation, perturbation theory and Allen–Feldman sums in our DFT code (103 atoms): 3,800 s on 16 vCPUs (AMD EPYC)."]}